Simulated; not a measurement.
{"material": "amorphous Ge₂₃Sb₁₈Se₅₉", "nominal_atomic_percent": {"Ge": 23.0, "Sb": 18.0, "Se": 59.0}, "how_its_cells_were_made": "A learned potential (a NEP) cooled 6 melts of about 100 atoms (starting temperature 1200 K) at 0.7 K/ps, under 0.3 GPa, and another, PET-MAD, annealed them. VASP, in r²SCAN+rVV10 without spin, then relaxed each glass's atoms and volume at 0 K. The melts were cooled under a load, which was chosen to bring six trial glasses near their measured densities. So fast a quench leaves more disorder than a real glass has, and the composition may really crystallise or unmix.", "cell": "Number 1 of 6. One cell's values scatter about the glass's.", "atoms_in_the_cell": {"Ge": 23, "Sb": 18, "Se": 59}, "structure": {"method": "A learned potential's quench, last relaxed in r²SCAN+rVV10 by our DFT code.", "cubic_cell_side_angstrom": 14.368, "positions_angstrom": {"Ge": [[8.38, 4.5, 11.86], [10.3, 10.58, 11.27], [5.01, 4.84, 10.53], [7.46, 8.16, 2.98], [3.48, 9.5, 13.01], [0.0, 12.62, 1.66], [4.04, 1.52, 13.03], [1.56, 3.32, 9.64], [7.75, 4.53, 8.34], [11.91, 9.31, 8.45], [2.69, 3.01, 1.59], [13.57, 9.84, 12.3], [10.89, 13.97, 8.55], [5.23, 0.29, 5.75], [10.66, 3.12, 6.67], [11.66, 1.55, 0.23], [5.05, 12.9, 12.25], [11.74, 14.13, 5.51], [4.63, 2.5, 7.81], [13.17, 2.27, 8.89], [7.99, 9.28, 14.36], [10.65, 5.18, 0.67], [7.89, 12.97, 4.46]], "Sb": [[11.71, 1.01, 2.83], [3.35, 11.19, 8.21], [10.94, 6.92, 12.03], [4.57, 4.76, 3.94], [4.55, 8.27, 5.71], [2.39, 6.15, 13.29], [10.5, 12.79, 2.1], [13.45, 14.12, 12.3], [2.1, 13.12, 4.73], [0.73, 5.69, 3.59], [8.52, 12.65, 11.6], [6.35, 13.13, 1.38], [1.16, 8.71, 5.56], [7.98, 6.16, 5.85], [12.62, 9.31, 4.94], [11.15, 5.96, 3.33], [1.59, 8.17, 9.75], [5.16, 6.21, 14.23]], "Se": [[14.23, 0.38, 2.74], [6.68, 11.35, 3.32], [4.11, 0.09, 3.67], [7.26, 8.88, 5.27], [10.14, 12.16, 4.77], [0.81, 1.08, 9.29], [4.61, 8.98, 8.4], [1.18, 4.66, 0.66], [9.75, 0.86, 6.77], [12.57, 5.74, 13.7], [1.81, 11.49, 2.76], [11.11, 13.83, 13.48], [3.74, 0.31, 7.61], [4.96, 3.69, 1.52], [3.81, 11.37, 5.67], [13.1, 7.82, 2.86], [9.74, 2.98, 0.22], [4.18, 11.52, 14.06], [12.99, 2.68, 6.53], [9.51, 3.78, 4.77], [6.94, 13.27, 6.59], [10.18, 4.33, 8.63], [2.86, 4.11, 7.75], [6.29, 11.55, 10.74], [7.35, 5.77, 3.26], [9.82, 8.85, 9.67], [6.43, 0.27, 13.13], [8.84, 6.29, 13.68], [7.57, 6.16, 10.13], [0.88, 9.97, 7.91], [12.96, 4.1, 3.39], [12.51, 11.21, 1.95], [12.46, 11.56, 10.81], [5.11, 8.04, 12.14], [8.16, 11.81, 14.32], [5.49, 6.02, 6.75], [2.09, 8.49, 0.24], [9.5, 8.77, 2.06], [3.56, 6.99, 3.24], [5.9, 8.94, 1.42], [0.64, 12.57, 13.77], [2.08, 10.31, 11.17], [11.11, 9.24, 13.22], [7.86, 0.43, 2.91], [11.4, 1.25, 10.17], [6.17, 2.72, 9.63], [13.56, 2.18, 13.37], [6.07, 2.52, 5.92], [13.78, 4.38, 9.78], [6.02, 4.15, 12.72], [3.24, 14.12, 11.4], [12.79, 13.08, 7.51], [2.51, 0.9, 0.63], [9.31, 12.34, 8.91], [11.48, 7.64, 6.53], [0.64, 6.3, 6.25], [13.38, 7.97, 10.39], [2.85, 3.49, 11.57], [2.13, 3.24, 3.93]]}}, "density": {"method": "The volume that VASP's r²SCAN+rVV10 gave after the learned potential's quench.", "known_error": "It was about 4% under the measured density in 32 chalcogenide glasses and films.", "g_per_cm3": 4.77}, "thermal_conductivity": {"method": "Calculated by the harmonic theory of Allen and Feldman, in r²SCAN+rVV10 without spin, by our plane-wave PAW DFT code. That relaxed the cell's atoms again at its volume, to 0.003 eV/Å, and found its force constants by perturbation theory, at 300 eV and Γ. They were interpolated to 4×4×4 wavevectors, with the long-ranged forces of the Born charges. A mode's diffusivity sums its couplings to the others by the heat flux, and we gave that sum's delta function a Gaussian's standard deviation of 0.38 meV, which is four spacings of the lower half of the modes. The modes have Bose–Einstein statistics, and the structure is frozen at every temperature. Anharmonicity, the long free paths of sound waves, any electrons' heat and a film's interfaces are left out.", "known_error": "It usually reads low, and it failed its check on changes. For about 35 chalcogenide glasses and films at room temperature, it gave a median of about 0.75 of the measured value, and 0.6 to 1.15 for eight in ten. Most bulk selenides read about 0.7, as did Ge₂Sb₂Te₅, the best-measured film, while one laboratory's films and two Te-rich glasses mostly read high. It followed the changes among bulk Ge–Ga–Se glasses, but among like tellurides it did worse than assuming none. Other temperatures are unchecked, and many such glasses soften or crystallise below 600 K.", "at_300_k_w_per_m_k": 0.169, "along_x_y_and_z_at_300_k_w_per_m_k": [0.182, 0.158, 0.169], "by_temperature_w_per_m_k": {"100 K": 0.152, "150 K": 0.162, "200 K": 0.166, "250 K": 0.168, "300 K": 0.169, "400 K": 0.171, "500 K": 0.171, "600 K": 0.171}}, "dielectric_response": {"method": "Perturbation theory in r²SCAN+rVV10 by our DFT code, on one shifted k-point, with the ions' part from the harmonic modes at Γ. One soft mode can dominate that part in a cell.", "known_error": "These weren't checked against measurements, and defect levels in a quenched cell's gap can inflate them. In 99 chalcogenide cells the electronic constant was a median 6% above that of a method in VASP, and the static one 9%. In this cell, the program warned that the k-points may be too few for this response.", "electronic_dielectric_constant": 9.77, "static_dielectric_constant": 28.3, "mean_born_charges_e": {"Ge": 2.45, "Sb": 2.94, "Se": -1.85}}, "run_times": ["r²SCAN+rVV10 relaxation, perturbation theory with a field and Allen–Feldman sums in our DFT code (100 atoms): 1,050 s on 16 vCPUs (AMD EPYC)."]}